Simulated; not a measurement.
{"formula": "SmCoO3", "space_group": "Pnma", "property": "surface energy and band edges", "of": {"face": "(0 1 0)", "terminations": ["O, with Co at 0.32 Å beneath it as cut", "SmO, with O at 1.56 Å beneath it as cut"]}, "method": {"name": "r²SCAN+U (U = 2.3 eV on Co) on a slab", "program": "our DFT code"}, "notes": ["The cut breaks 21.2 Sm–O (2.33 to 2.62 Å) and 7.1 Co–O (1.92 Å) bonds per nm², for the two new faces together.", "The slab's two sides differ, so its energy and stress are their means, and any pair of numbers is in the order of the terminations.", "With a U, the d or f electrons at a face may have several states, and no other was sought.", "The slab is bare and stoichiometric. A learned potential (PET-OMat) chose its cut.", "The remaining notes are on the crystal's structure and ground state.", "Sm is calculated as trivalent, with its 4f electrons held in the core, so their moment and levels are left out. Its PAW file is pslibrary's, regenerated with an added f projector that was set by agreement with VASP.", "Sm's empty 4f level may really lie below the conduction band, and narrow the gap.", "In a compound of low-spin Fe, Co or Ni without moments, the gap in r²SCAN+U can be too wide as well as too narrow."], "caution": "Some of these results are doubtful; see the notes after them.", "values": {"mean_surface_energy_J_per_m2": null, "ionisation_energy_eV": null, "electron_affinity_eV": null}, "structure": {"cell": {"a": 5.359, "b": 7.49, "c": 5.271}, "sites": [["Sm", "4c", 0.0505, 0.25, 0.4888], ["Co", "4a", 0, 0, 0], ["O", "4c", 0.4858, 0.25, 0.5797], ["O", "8d", 0.2094, 0.5421, 0.7082]], "relaxed_in": "r²SCAN+U (U = 2.3 eV on Co)", "starting_structure": "a measured one from the Crystallography Open Database", "slab": {"atoms": 60, "thickness_A": 22.5, "surface_cell": {"a": 5.27, "b": 5.36, "gamma": 90.0}}}, "ground_state": {"method": "r²SCAN+U", "program": "our DFT code", "energy_above_hull_meV_per_atom": 0, "magnetic_order_without_4f_moments": "none"}, "notes_on_the_results": {"notes": ["As cut, the slab has an electric field inside, from a polar cut or from charge that passes between its sides, and it wasn't relaxed. Another termination of this face needn't have one. Such a field tilts a slab's levels, and makes its energy depend on its thickness. So its figures are unreliable, and none is given as a value."], "on_the_method": {"known_error": "None applies, since it gives no value."}}, "run_times": {"this_property": ["The learned potential PET-OMat, first guess at the structure, which DFT may not use (20 atoms): 10 s on 4 vCPUs (AMD EPYC).", "The learned potential PET-OMat, screening and relaxations of candidate slabs, 3 runs (at most 128 atoms): from 1.9 min (1 face) to 7.1 min (12 faces) on 16 vCPUs, summing to 11 min.", "Our DFT code, r²SCAN+U relaxation in a fixed cell, 6 runs (cell with vacuum): from 35 s to 1.9 min (both of those: 60 atoms, 12 k-points, 5 steps) on 16 vCPUs, summing to 6.7 min.", "Our DFT code, r²SCAN+U single point, 12 runs: from 19 s (80 atoms, 6 k-points, cell with vacuum) to 11 min (120 atoms, 66 k-points, cell with vacuum) on 16 vCPUs, summing to 23 min.", "Our DFT code, r²SCAN+U single point, 7 runs: from 8 s (20 atoms, 60 k-points) to 60 s (40 atoms, 9 k-points, cell with vacuum) on 4 vCPUs, summing to 3.1 min.", "Our DFT code, r²SCAN+U single point with band energies, 3 runs (cell with vacuum): from 84 s (60 atoms, 16 k-points, bands at 28 k-points) to 3.5 min (120 atoms, 6 k-points, bands at 17 k-points) on 16 vCPUs (Intel Xeon), summing to 6.5 min.", "Our DFT code, r²SCAN+U single point with band energies, 2 runs (20 atoms, bands at 1 k-point): 10 s (54 k-points) and 10 s (32 k-points) on 4 vCPUs (AMD EPYC).", "Our DFT code, HSE06 single point with band energies (20 atoms, 54 k-points, bands at 4 k-points): 3.6 min on 16 vCPUs (Intel Xeon).", "Our DFT code, HSE06 single point (80 atoms, 4 k-points, cell with vacuum): 28 min on 32 vCPUs (AMD EPYC).", "Our DFT code, HSE06 single point, 2 runs (40 atoms, cell with vacuum): 6.6 min (6 k-points) and 8.3 min (9 k-points) on 16 vCPUs (AMD EPYC).", "Together these used 33 vCPU-hours.", "These runs were for 5 cuts of its faces together."]}}